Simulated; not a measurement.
{"formula": "TaNbMo6", "space_group": "P4/mmm", "property": "electric field gradients and quadrupole couplings", "method": {"name": "r²SCAN", "program": "dft", "known_error": "In our tests on 74 crystals, 83 quadrupole couplings of various elements lay typically 10% from the measured ones, and within 25% four times in five, though small ones can be far off."}, "notes": ["Spin–orbit coupling is left out, which can move the gradients at and beside Ta. In our tests it moved some heavy elements' by next to nothing, and Bi's in Bi₂Se₃ by over half."], "caution": "Some of these results are doubtful; see the notes after them.", "structure": {"cell": {"a": 4.5, "c": 6.363}, "sites": [["Ta", "1a", 0, 0, 0], ["Nb", "1d", 0.5, 0.5, 0.5], ["Mo", "1b", 0, 0, 0.5], ["Mo", "1c", 0.5, 0.5, 0], ["Mo", "4i", 0, 0.5, 0.2505]], "relaxed_in": "r²SCAN", "starting_structure": "a calculated one from the Open Quantum Materials Database"}, "values": {"sites": null}, "ground_state": {"method": "r²SCAN", "program": "dft", "energy_above_hull_meV_per_atom": 9, "magnetic_order": "none"}, "notes_on_the_results": {"notes": ["The gradients are for atoms at rest. Vzz is the tensor's principal value of largest size, in 10²¹ V/m², and η its asymmetry. C_Q is the size of eQVzz/h, for ⁹³Nb, which has spin 9/2 and Q = −320 mb (Stone, IAEA, INDC(NDS)-0833, 2021). A site's number counts its element's sites in the structure's order. None is given as a value, since a gradient at Nb didn't settle.", "The gradient at Nb didn't settle, since its Vzz of about +0.15 changes by 0.11 on a coarser mesh of k-points.", "Vzz at other sites: Ta −0.49, Mo1 +0.26, Mo2 −0.24, Mo3 +0.67 (with η = 0.97, so of unsure sign). Vzz at Ta, Mo1 and Mo2 is unsure, since it changes much with the k-points.", "At another element's site that isn't called unsure, a coarser mesh of k-points may change the gradient by up to a quarter, or by 0.04 × 10²¹ V/m² where it is small."]}, "run_times": {"this_property": ["r²SCAN single point with electric field gradients (8 atoms, 2,916 k-points): 16 s on 16 vCPUs (AMD EPYC).", "r²SCAN single point with electric field gradients (8 atoms, 1,372 k-points): 26 s on 4 vCPUs (AMD EPYC).", "Together these used 6.0 vCPU-minutes."]}}